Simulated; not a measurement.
{"formula": "Hg2SO4", "space_group": "P2/c", "property": "relaxed structure and ground state", "method": {"name": "r²SCAN+D4", "program": "dft", "in_general": "The crystal is relaxed with density functional theory in a plane-wave PAW code, using r²SCAN+D4, with spin. That is r²SCAN, a meta-GGA functional, with the D4 correction for dispersion forces. DFT starts from a learned potential's guess (PET-MAD or PET-OMat) where that lies near the starting structure, and from the starting structure too where the guess goes far. A few collinear magnetic orders are tried wherever a moment survives, and the relaxation keeps the starting symmetry unless such an order lowers it. All this is at 0 K, for perfectly ordered crystals, without zero-point energy, spin–orbit coupling or a Hubbard U. D4 adds an attraction between pairs of atoms, whose strength goes by their elements, their numbers of neighbours and their estimated charges, and a term for triples. For many elements the pairs' strength can change abruptly with the number of neighbours, which put steps of up to 40 meV per atom in the energies of their measured crystals as we scaled the cells. Such steps turned up with Be, Na, Mg, K, Ca, Cr, Mn, Fe, Co, Ni, Rb, Sr, Tc, Ru, Pd, In, Sn, Cs, Ba, Eu, Re, Os, Tl and Pb, though seldom with some of them. Smaller ones, of up to about 7 meV per atom, also turned up with some of the other elements, most often Mo and W."}, "structure": {"cell": {"a": 6.303, "b": 4.411, "c": 8.377, "beta": 92.35}, "sites": [["Hg", "4g", 0.3092, 0.0635, 0.027], ["S", "2e", 0, 0.4376, 0.25], ["O", "4g", 0.0033, 0.2335, 0.105], ["O", "4g", 0.1961, 0.3859, 0.7602]], "relaxed_in": "r²SCAN+D4", "starting_structure": "a measured one from the Crystallography Open Database", "before_relaxation": {"space_group": "P2/c", "cell": {"a": 6.277, "b": 4.429, "c": 8.36, "beta": 91.7}, "sites": [["Hg", "4g", 0.3068, 0.0529, 0.0203], ["S", "2e", 0, 0.4326, 0.25], ["O", "4g", 0.0038, 0.228, 0.1058], ["O", "4g", 0.1943, 0.3901, 0.7586]]}}, "values": {"volume_Å3_per_atom": 16.62, "density_g_per_cm3": 7.1, "formation_energy_eV_per_atom": -1.077, "band_gap_eV": 2.45, "least_direct_gap_eV": 3.22, "magnetic_order": "none"}, "measured": ["Measured at 295 K: a = 6.277 Å, b = 4.429 Å, c = 8.360 Å and β = 91.70° (Weil, Acta Crystallographica E, 2014; COD 2239823). The relaxed volume is 0.2% larger. In the measured cell, the relaxed fractional coordinates put every atom within 0.08 Å of its measured place."], "notes_on_the_results": {"notes": ["Relaxed Hg₂SO₄: space group P2/c, 14 atoms in the primitive cell, 16.62 Å³ per atom, 7.10 g/cm³", "Neighbours: Hg has 3 O (1 at 2.19, 1 at 2.58 and 1 at 2.72 Å) and 1 Hg at 2.53 Å [HgO₃, with angles of 69, 75 and 82°; 1 more O at 2.89 Å]. S has 4 O (2 at 1.46 and 2 at 1.51 Å). O1 has 1 S at 1.51 Å and 2 Hg at 2.19 and 2.58 Å. O2 has 1 S at 1.46 Å and 1 Hg at 2.72 Å (S–O–Hg 121°).", "The strongest bonds, judged by their lengths, form chains, and the shortest contact between those is Hg–O at 2.58 Å.", "Formation energy: −1.077 eV per atom, from solid Hg (space group R-3m), orthorhombic S₈ (space group Fddd) and O₂ molecules.", "Magnetism: no moments survive from a start with parallel spins.", "Band gap (r²SCAN+D4): 2.45 eV, indirect, from the zone-boundary point k = (0.5, 0.5, 0) to the zone-boundary point k = (0.5, 0, 0). The least direct gap is 3.22 eV, at a point near k = (0.5, 0.1, −0.02). Here k is in the reciprocal axes of the conventional cell."]}, "run_times": {"this_calculation": ["r²SCAN+D4 single point (14 atoms, 48 k-points, spin-polarised): 10 s on 4 vCPUs (AMD EPYC).", "r²SCAN+D4 relaxation, 2 runs (14 atoms): 8 s (48 k-points, 8 steps) and 8 s (168 k-points, 2 steps) on 16 vCPUs (AMD EPYC).", "r²SCAN+D4 single point with band energies (14 atoms, 48 k-points, bands at 98 k-points): 32 s on 16 vCPUs (Intel Xeon).", "r²SCAN+D4 single point with band energies, 2 runs (14 atoms, 48 k-points): 8 s (bands at 26 k-points) and 8 s (bands at 24 k-points) on 4 vCPUs (AMD EPYC).", "Together these used 15 vCPU-minutes."]}}